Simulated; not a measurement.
{"property": "migration barrier of a dopant or an impurity", "host": "TiSi2", "host_structure": "C54", "guest": "As", "defect": "As on a site of Si, paired with a vacancy of Si", "definition": "The highest point of the lowest path that was found on which the guest can travel without end in at least one direction, counted from the defect's lowest form (a form is a relaxed local minimum). As for diffusion in equilibrium, the path needn't pass through that form, though a guest that starts there has to get out of it first. Only paths on which the vacancy stays within 4.7 Å of the guest's site count, so the path has any way that the vacancy needs round the guest as well as their exchange. At most one host atom may be on a site of another element, and it has to stay near the guest. It leaves out the energy to form the vacancy.", "method": "Plane-wave PAW DFT in our DFT code, on the host's r²SCAN lattice, with the supercell fixed and all atoms free. Forms were relaxed from many starts and joined by climbing-image elastic bands, in r²SCAN at 420 eV, in 96 sites with 2×2×2 k-points. In all it took 20 relaxations and 37 bands in r²SCAN. r²SCAN's barrier is from single points on the deciding structures, at 520 eV with 4×4×4 k-points. It has no spin polarisation. There is no zero-point, thermal, spin–orbit or added dispersion term.", "known_errors": "r²SCAN missed 10 measured activation energies of solutes in Cu and Al by 0.23 eV on average (at worst 0.56 too low). No other host was checked. The search can miss a lower form or path. A second one, with other random starts and twice the effort, moved 3 of 97 barriers by over 0.1 eV. VASP, on the same structures, came within 0.02 eV of 18 r²SCAN barriers of closed-shell defects in hosts with a gap, on average, and 0.11 at worst.", "migration_barrier_eV": {"r2SCAN": 0.84}, "r2SCAN_barrier_is_for_travel": "along [3 -1 0]", "highest_hop_in_which_the_guest_moves": {"top_over_the_lowest_form_eV": {"r2SCAN": 0.83}, "top_over_its_own_lower_end_in_r2SCAN_as_relaxed_eV": 0.83}, "directions": {"about": "These are r²SCAN's as relaxed, and those by extent count from form A. Directions and planes are in the conventional cell, and stand for their equivalents, which together may span more dimensions than one path does. All but the lowest had a lighter search, and so are upper bounds.", "r2SCAN_barriers_by_extent_of_travel_eV": {"along [3 -1 0]": 0.83, "in all three dimensions": 0.94}}, "path": {"about": "Structures and energies here are r²SCAN's as relaxed, before the final single points, and energies count from form A. A letter stands for all of a form's copies by symmetry, and a hop may be taken either way. Up to five of the lowest forms are listed, with those on the path. Other atoms than those named may lie well off their sites.", "forms": {"A": {"r2SCAN_energy_eV": 0.0, "is": "As on a site of Si, with a site of Si empty 2.5 Å from its own. Nearest to the guest are 5 Ti at 2.54 to 2.80 Å, 4 Si at 2.60 to 2.92 Å and 2 Si at 3.15 to 3.17 Å."}, "B": {"r2SCAN_energy_eV": 0.03, "is": "As on a site of Si, with a site of Si empty 2.8 Å from its own. Nearest to the guest are 5 Ti at 2.51 to 2.84 Å and 5 Si at 2.54 to 3.13 Å."}, "C": {"r2SCAN_energy_eV": 0.21, "is": "As on a site of Si, with a site of Si empty 2.7 Å from its own. Nearest to the guest are 2 Si at 2.55 Å, 5 Ti at 2.57 to 2.87 Å, 2 Si at 2.93 Å and 2 Si at 3.18 Å."}, "D": {"r2SCAN_energy_eV": 0.25, "is": "As on a site of Si, with a site of Si empty 3.2 Å from its own. Nearest to the guest are 5 Ti at 2.52 to 2.77 Å and 5 Si at 2.55 to 2.89 Å."}, "E": {"r2SCAN_energy_eV": 0.28, "is": "As on a site of Si, with a site of Si empty 3.2 Å from its own. Nearest to the guest are 5 Ti at 2.52 to 2.81 Å and 5 Si at 2.55 to 2.92 Å."}, "F": {"r2SCAN_energy_eV": 0.33, "is": "As on a site of Si, with a site of Si empty 4.7 Å from its own. Nearest to the guest are 5 Ti at 2.52 to 2.77 Å and 5 Si at 2.60 to 2.90 Å."}, "G": {"r2SCAN_energy_eV": 0.35, "is": "As on a site of Si, with a site of Si empty 4.3 Å from its own. Nearest to the guest are 5 Ti at 2.53 to 2.80 Å and 5 Si at 2.59 to 2.89 Å."}}, "hops": [{"hop": 1, "between": ["A", "A"], "largest_moves": "As by 2.4 Å", "r2SCAN_energies_along_it_eV": [0.0, 0.23, 0.69, 0.83, 0.68, 0.22, 0.0]}, {"hop": 2, "between": ["A", "D"], "largest_moves": "Si by 2.7 Å", "r2SCAN_energies_along_it_eV": [0.0, 0.28, 0.42, 0.56, 0.51, 0.36, 0.25]}, {"hop": 3, "between": ["D", "G"], "largest_moves": "Si by 2.6 Å", "r2SCAN_energies_along_it_eV": [0.25, 0.44, 0.62, 0.65, 0.68, 0.64, 0.48, 0.35]}, {"hop": 4, "between": ["G", "F"], "largest_moves": "Si by 2.7 Å", "r2SCAN_energies_along_it_eV": [0.35, 0.63, 0.8, 0.78, 0.76, 0.72, 0.51, 0.33], "is_the_highest": true}, {"hop": 5, "between": ["B", "F"], "largest_moves": "Si by 2.5 Å", "r2SCAN_energies_along_it_eV": [0.03, 0.31, 0.69, 0.81, 0.73, 0.5, 0.33]}, {"hop": 6, "between": ["B", "B"], "largest_moves": "As by 2.5 Å", "r2SCAN_energies_along_it_eV": [0.03, 0.28, 0.4, 0.39, 0.4, 0.35, 0.17, 0.03]}], "a_sequence_of_hops_that_repeats": [1, 2, 3, 4, 5, 6, 5, 4, 3, 2], "at_the_highest_saddle": "Nearest to the guest are 5 Ti at 2.51 to 2.80 Å and 5 Si at 2.60 to 2.86 Å."}, "r2SCAN_as_relaxed_by_sites_in_the_supercell_eV": {"96": 0.83}, "structures": {"about": "The cells are the host's r²SCAN ones. The atoms are those within 4.5 Å of the guest, in Å from it, as r²SCAN relaxed them. The saddle needn't lie beside the lowest form.", "space_group": "Fddd (70)", "conventional_cell_ang": [[4.78, 0.0, 0.0], [0.0, 8.231, 0.0], [0.0, 0.0, 8.519]], "supercell_ang": [[0.0, 8.231, -8.519], [0.0, -8.231, -8.519], [-9.56, 8.231, 0.0]], "lowest_form": ["As 0.00 0.00 0.00", "Ti 1.26 -0.75 -2.07", "Ti -1.14 -0.76 2.17", "Si 1.27 0.59 2.19", "Ti -2.31 1.28 0.03", "Si 0.04 2.70 0.03", "Ti 2.44 1.31 0.05", "Ti 0.06 -2.79 0.04", "Si -2.38 -1.48 0.02", "Si 2.49 -1.51 0.03", "Si 1.21 2.02 -2.09", "Si -1.16 -2.07 -2.10", "Si -1.16 2.06 2.19", "Si 1.26 -2.10 2.18", "Ti -1.14 3.38 -2.09", "Si -3.53 0.59 2.16", "Ti 1.24 3.36 2.16", "Ti -3.55 -0.75 -2.10", "Si 3.64 0.59 -2.09", "Si 1.24 -3.52 -2.09", "Si -1.14 -3.53 2.17", "Ti 3.63 -0.75 2.17", "Ti 0.04 1.29 -4.21", "Si 0.02 -1.43 -4.19", "Ti 0.05 1.31 4.30"], "highest_saddle": ["As 0.00 0.00 0.00", "Ti 1.16 -0.67 -2.12", "Ti -1.17 -0.74 2.11", "Si 1.27 0.62 2.18", "Si -1.25 0.62 -2.21", "Ti -2.36 1.31 -0.01", "Si 0.00 2.73 -0.02", "Ti 2.39 1.33 -0.02", "Ti 0.05 -2.80 -0.03", "Si 2.45 -1.35 0.08", "Si -2.42 -1.53 -0.01", "Si -1.19 2.07 2.13", "Si 1.21 2.09 -2.15", "Si 1.23 -2.11 2.13", "Si -1.13 -2.13 -2.16", "Ti 1.21 3.37 2.11", "Ti -1.19 3.38 -2.15", "Si -3.56 0.60 2.12", "Si 2.71 -2.68 -1.76", "Ti -3.55 -0.76 -2.14", "Si 3.59 0.58 -2.14", "Si -1.17 -3.51 2.10", "Ti 3.62 -0.73 2.15", "Ti 0.01 1.32 4.25", "Ti 0.02 1.32 -4.27", "Si 0.02 -1.46 4.25"]}, "warnings_in_any_run_including_those_set_aside": {"cutoff_below_recommended": "The cutoff of 420 eV is below the recommended 500 eV."}, "run_times": ["a stretch of the search, which is many r²SCAN relaxations and elastic bands, in our DFT code, 3 runs (95 atoms): 718 to 6,510 s each on 16 vCPUs (AMD EPYC).", "r²SCAN single point, at the higher cutoff and on the finer mesh, in our DFT code, 7 runs (95 atoms): 144 to 184 s each on 16 vCPUs (AMD EPYC)."]}